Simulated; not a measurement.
{"formula": "Sr2IrAl", "space_group": "R3m", "property": "optical response and colour of a metal", "method": {"name": "r²SCAN+rVV10", "program": "dft", "known_error": "In our tests on 21 metals, its reflectance near 633 nm missed the measured one by 4 percentage points in the median, but by 19 to 28 in copper, TiN and AuAl₂, and in an earlier test by 38 in VN."}, "notes": ["The spectrum is that of independent particles, without local fields or spin–orbit coupling. The free electrons' damping isn't calculated, but taken as 0.1 eV. The transitions between bands are smeared by 0.1 eV, and their lifetimes, which would smooth peaks and dips, are left out.", "A reflectance is a flat surface's at normal incidence, and the colour is that of its mirror reflection in daylight. They and ε are means over polarisations. The film is free-standing and has that mean ε, and the sunlight is AM1.5G. The sphere is far smaller than the wavelength, and a value for a range is a mean over photon energy. The dip is the lowest clear local minimum from 390 to 750 nm, and its place is only rough.", "Local fields would change ε most for light polarised perpendicular to its layers.", "The lowest plasmon is taken as the first energy at which ε₁ rises through zero with an ε₂ under 2, or under 5 if that zero is sharp. The strongest peak of energy loss can lie far higher."], "structure": {"cell": {"a": 4.265, "c": 24.862}, "sites": [["Sr", "3a", 0, 0, 0], ["Sr", "3a", 0, 0, 0.1732], ["Ir", "3a", 0, 0, 0.4197], ["Al", "3a", 0, 0, 0.7533]], "relaxed_in": "r²SCAN+rVV10", "starting_structure": "a calculated one from the Alexandria database"}, "values": {"unscreened_plasma_energy_of_free_electrons_eV": 3.39, "least_unscreened_plasma_energy_over_polarisations_eV": 2.86, "polarisation_of_plasmon_and_onset": "across c", "lowest_plasmon_eV": 6.0, "interband_onset_eV": null, "reflectance_percent": {"450 nm": 50, "550 nm": 41, "633 nm": 42, "650 nm": 41}, "permittivity_at_633_nm": {"ε1": 0.94, "ε2": 12}, "dip_in_reflectance": {"wavelength_nm": 740, "reflectance_percent": 32}, "interband_ε2": {"0.5 eV": 70, "0.75 eV": 36, "1 eV": 13, "1.25 eV": 8.4, "1.5 eV": 6.3, "2 eV": 12, "3 eV": 6.5, "5 eV": 2.2}, "colour_CIELAB": {"L*": 72, "a*": 0, "b*": -8, "C*": 8}, "sunlight_absorbed_by_an_opaque_piece_percent": 45, "daylight_through_a_10_nm_film_percent": 36, "width_of_hyperbolic_range_eV": 0.0, "absorption_of_a_small_sphere_in_water_um2_per_um3": {"400 to 700 nm": 24, "700 to 1350 nm": 14}, "mean_interband_ε2_from_800_to_2500_nm": 23}, "ground_state": {"method": "r²SCAN+rVV10", "program": "dft", "energy_above_hull_meV_per_atom": 58, "magnetic_order": "none"}, "notes_on_the_results": {"notes": ["The free electrons' plasma energy is 3.39 eV (3.6 across c and 2.9 along c). The plasmon is given for light polarised across c, where the crystal conducts best. That polarisation's ε₁ first rises through zero at 1.65 eV, but with an ε₂ of 6.2 that is too damped to count as a plasmon. The lowest zero that is sharp, or has little loss, is the plasmon at 6.00 eV. By axis, the lowest plasmons are: 6.00 eV (a zero at 1.65 eV is too damped) across c and 7.88 eV (a zero at 1.61 eV is too damped) along c.", "Up to 8 eV, the mean ε₂ of the transitions between bands has local peaks of 14 at 2.4 eV and 2.6 at 7.0 eV. For light polarised across c, the ε₂ of the transitions between bands is already over 1 at 0.3 eV, the lowest energy that is looked at, so no onset is given. A clear window, in which it stays under 1 just above the plasmon, is looked for only where the plasmon lies under 5 eV.", "At 633 nm, by axis, ε is 0.71 + 15i across c and 1.4 + 5.8i along c. Depending on the polarisation, it reflects 49% across c and 29% along c, a contrast of 20 points.", "Between 0.5 and 5 eV, a small sphere of it in water absorbs with its most prominent peak at 4.84 eV, where its cross-section for each volume is 118 μm² per μm³ and ε is −1.8 + 2.2i for the polarisation that absorbs most. The sphere's plasmon needs ε₁ near −3.5 and a small ε₂.", "From 4.49 eV to 6.00 eV, ε₁ is negative for one polarisation and positive for another, and that is the widest of several such stretches. But to count as hyperbolic it has to be larger in size than ε₂ in both, and no such range is 0.05 eV wide. Within that stretch it comes nearest at 4.68 eV, where ε is −2.0 + 2.6i across c and 1.1 + 3.1i along c."]}, "run_times": {"this_property": ["r²SCAN+rVV10 single point with independent-particle optics (4 atoms, 500 k-points, 72 bands, k·p interpolation between the k-points): 54 s on 4 vCPUs (AMD EPYC)."]}}